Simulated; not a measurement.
{"formula": "SrPb5Br12", "space_group": "C2/m", "property": "effective masses", "method": {"name": "r²SCAN+rVV10 without spin–orbit coupling or phonons, as the bare bands' conductivity masses, averaged over each edge's carriers at 300 K", "program": "The DFT code and BoltzTraP2 26.3.1", "known_error": "Without spin–orbit coupling, masses in compounds of Tl, Pb, Bi, Po or At can be far off, and in our tests on two lead chalcogenides were about four times the measured ones or more."}, "notes": ["The layers lie in the ab plane.", "A carrier's mass is the harmonic mean over directions.", "The distance to the next band is the least at one k-point, among the states within 0.1 eV of the edge.", "Spin–orbit coupling on its heavy atoms can change the masses markedly.", "Values are capped at 50 mₑ. A heavier mass is only rough, and the interpolation's noise can make it far too light.", "The calculated cell is nearly 3 copies of a smaller one. That folds the bands, so the next band can be the same one, brought from another wavevector.", "The remaining notes are on the crystal's structure and ground state.", "Without spin–orbit coupling, the gap in r²SCAN+rVV10 of a halide of Tl or Pb is typically about 10% too narrow.", "With spin–orbit coupling a gap in r²SCAN+rVV10 is usually too narrow, so it needn't be nearer the real one than the gap without."], "values": {"electron_mass_mₑ": 0.56, "electron_masses_by_direction_mₑ": {"along a": 0.38, "along b": 0.38, "normal to the ab plane": "over 50"}, "electron_mass_within_layers_mₑ": 0.38, "electron_density_of_states_mass_mₑ": 1.1, "effective_density_of_conduction_states_at_300_K_per_cm3": 2.7e+19, "distance_to_the_next_conduction_band_eV": 0.62, "hole_mass_mₑ": 2.4, "hole_masses_by_direction_mₑ": {"along a": 1.7, "along b": 1.9, "normal to the ab plane": 9.9}, "hole_mass_within_layers_mₑ": 1.8, "hole_density_of_states_mass_mₑ": 3.0, "effective_density_of_valence_states_at_300_K_per_cm3": 1.3e+20, "distance_to_the_next_valence_band_eV": 0.05}, "structure": {"cell": {"a": 7.703, "b": 13.342, "c": 12.635, "beta": 101.73}, "sites": [["Sr", "2a", 0, 0, 0], ["Pb", "2d", 0, 0.5, 0.5], ["Pb", "4g", 0, 0.3333, 0], ["Pb", "4h", 0, 0.1669, 0.5], ["Br", "4i", 0.1224, 0, 0.3672], ["Br", "4i", 0.2902, 0, 0.8686], ["Br", "8j", 0.2108, 0.1671, 0.1314], ["Br", "8j", 0.1225, 0.3333, 0.3675]], "relaxed_in": "r²SCAN+rVV10", "starting_structure": "a calculated one from the Alexandria database"}, "ground_state": {"method": "r²SCAN+rVV10", "program": "dft", "energy_above_hull_meV_per_atom": 42, "magnetic_order": "none"}, "notes_on_the_results": {"notes": ["Electrons: 0.38 mₑ along a, 0.38 along b and 120 normal to the ab plane, with a harmonic mean of 0.56. Within the layers the harmonic mean is 0.38. Their density-of-states mass, with all bands and valleys, is 1.06 mₑ. At the edge's own wavevector, the next band lies 0.67 eV higher. Among the states within 0.1 eV of the edge, that vertical distance falls to about 0.62 eV."]}, "run_times": {"this_property": ["r²SCAN+rVV10 single point with band energies, 6 runs (18 atoms, 18 k-points): from 15 s (bands at 28 k-points) to 67 s (bands at 320 k-points) on 16 vCPUs (Intel Xeon), summing to 3.6 min.", "r²SCAN+rVV10 single point with band energies (18 atoms, 18 k-points, bands at 1 k-point): 22 s on 4 vCPUs (Intel Xeon).", "BoltzTraP2, band interpolation and Boltzmann transport (18 atoms, 6 bands, 501 irreducible k-points): 10 s on 4 vCPUs (AMD EPYC).", "Together these used 59 vCPU-minutes."]}}